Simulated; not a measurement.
{"formula": "ICl", "space_group": "P2_1/c", "property": "orbital make-up of the electronic states", "method": {"name": "r²SCAN+rVV10, with Löwdin's projections of the states", "program": "our DFT code", "known_error": "In our tests on 61 crystals, our DFT code and VASP agreed within 0.05 eV on a centre and 1 point on a share nine times in ten, but another choice of orbitals often changes a share by 10 to 60% of itself, and typically moves a centre by 0.1 eV, or by 0.3 for an early metal's d and 0.7 for a metal's p."}, "notes": ["Our DFT code projects the states on free atoms' orbitals, made orthogonal by Löwdin's method, and our own script averages over energy, so counts and shares are approximate.", "A shell's centre is the mean energy of the middle 80% of its filled states, over all its element's atoms, and its marks are the means around their 10% and 90% points. Its count includes its share of the bonds, so a formally empty shell has one too.", "Energies are from the valence-band top, and states are counted down to −17 eV. A shell may have gaps between its marks, so its centre is a mean and needn't be a level. Weight in a distant band can pull a mark far out, and the centre too.", "The shares of the highest filled and the lowest empty state are means over any states that are degenerate with them. Those within 0.3 eV can differ, since a flatter band nearby can outweigh that state.", "The rest of the states lies in shells that aren't named, such as most elements' outer s, or in no orbital, as between the atoms.", "These states are calculated without spin–orbit coupling, which would split I 5p.", "The remaining notes are on the crystal's structure and ground state.", "The gap of a halide in r²SCAN+rVV10 is typically 25 to 35% too narrow, by our tests."], "caution": "The crystal's structure or ground state is in some doubt; see the notes after the results.", "structure": {"cell": {"a": 11.873, "b": 4.282, "c": 11.72, "beta": 116.43}, "sites": [["I", "4e", 0.1859, 0.1255, 0.1104], ["I", "4e", 0.2933, 0.6259, 0.8667], ["Cl", "4e", 0.091, 0.1452, 0.3835], ["Cl", "4e", 0.4679, 0.6461, 0.3455]], "relaxed_in": "r²SCAN+rVV10", "starting_structure": "a measured one from the Crystallography Open Database"}, "values": {"filled_shells": {"I 5p": {"electrons_per_atom": 4.7, "centre_eV": -2.2, "lower_mark_eV": -5.6, "upper_mark_eV": -0.3}, "Cl 3p": {"electrons_per_atom": 5.3, "centre_eV": -2.53, "lower_mark_eV": -5.0, "upper_mark_eV": -0.8}}, "shares_within_0.3_eV_of_the_valence_band_top_percent": {"I 5p": 75, "Cl 3p": 24, "the rest": 1}, "shares_within_0.3_eV_of_the_conduction_band_bottom_percent": {"I 5p": 71, "Cl 3p": 23, "the rest": 6}, "shares_of_the_highest_filled_state_percent": {"I 5p": 81, "Cl 3p": 18}, "shares_of_the_lowest_empty_state_percent": {"I 5p": 71, "Cl 3p": 22, "the rest": 8}}, "ground_state": {"method": "r²SCAN+rVV10", "program": "our DFT code", "energy_above_hull_meV_per_atom": 0, "magnetic_order": "none"}, "notes_on_the_results": {"notes": ["The remaining notes are on the crystal's structure and ground state.", "Its volume ends 7% smaller than in the measured structure from which it began. The calculation leaves out thermal and zero-point expansion.", "Only estimates put some other structures of this formula higher, so one may still be lower. They rest partly on a stored DFT result in our DFT code's r²SCAN+D3, shifted by a fit to the scale of our DFT code's r²SCAN+rVV10, and partly on a structure that a learned potential relaxed, and DFT didn't."]}, "run_times": {"this_property": ["Our DFT code, r²SCAN+rVV10 single point with density of states (16 atoms, 54 k-points, 468-point k-mesh for the density of states): 44 s on 16 vCPUs (AMD EPYC)."]}}